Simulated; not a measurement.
{"material": "amorphous Mg₀.₇Sc₀.₃O₁.₁₅ on 4H-SiC", "family": "amorphous insulators on GaN and silicon carbide", "design": {"channel": "4H-SiC", "host": "Mg", "guest": "Sc", "share": 0.3, "nitrogen": 0}, "what": "one cell of amorphous Mg₀.₇Sc₀.₃O₁.₁₅", "formula": "Mg42Sc18O69", "method": "Quenched from the melt with the learned potential PET-MAD, which also gave the vibrations, and relaxed with its cell in r²SCAN (our DFT code). The gap with vibrations is from one snapshot, so its difference from the gap at rest is noisy. A gap is at Γ. It passes over one filled level for every 20 anions, and up to as many empty ones that are spread over fewer than ten atoms. The optical permittivity is from r²SCAN in VASP.", "check_against_measurements": {"summary": "Barriers for holes were compared with 18 photoemission values from three groups, mostly of simple oxides on GaN. A change of insulator within one group's values was 0.63 eV off, against 1.03 eV for predicting no change, but among the metal oxides alone it was hardly better than predicting no change. Barriers for electrons failed the same check (1.6 eV off, no better than no change), and oxynitrides, the interface's own dipole and the other properties are unchecked.", "properties": {"barrier for holes": {"bar": "missed, with an error in a change of 0.63 eV, where 0.5 was allowed and predicting no change gives 1.03", "least_change_taken_as_resolved": "0.65 eV"}}, "failed": {"barrier for electrons": "an error in a change of 1.63 eV, against a bar of 0.50 and 1.60 for predicting no change"}}, "known_limit": "Against 12 measured cases on GaN and SiC, ten of this method's conduction edges were within about 0.8 eV, as often high as low. MgO's was about 3 eV too low, and that of an oxide of Al and Ti 1.5 eV too high. So a change in the barrier for electrons between insulators was no better than predicting none.", "caveats": ["By our own rule, a cell is partly crystallised if its cations' strongest Bragg peak is over half a perfect crystal's. Glassy ones have 0.15 to 0.4 of it, and some lie between.", "The hybrid's gaps of these glasses can miss those of real films by about 2 eV either way. Silica's is 9.9 eV against a measured 8.9 (Afanas'ev and Stesmans, 2000), and MgO's barriers on GaN are 2.3 eV for holes and 0.1 for electrons, against a measured 1.2 and 2.8 (Supardan and colleagues, 2019)."], "quench_ps": 14.4, "partly_crystallised": false, "density_g_cm3": 3.222, "optical_permittivity_zz": 3.308, "gap_ev": {"r2scan": 3.904, "hse06": 4.862, "dielectric_dependent_pbe0": 6.069, "dielectric_dependent_pbe0_with_vibrations": 5.856}, "cations": {"Mg": {"anions_around": 4.69, "median_bond_angstrom": 2.049}, "Sc": {"anions_around": 5.389, "median_bond_angstrom": 2.073}}, "largest_force_left_ev_angstrom": 0.04, "structure_from_learned_potential": {"lattice_angstrom": [[11.481, 0.0, 0.0], [0.0, 11.481, 0.0], [0.0, 0.0, 11.481]], "sites_fractional": [["Mg", 0.9434, 0.3554, 0.5944], ["Sc", 0.1974, 0.7753, 0.1027], ["Mg", 0.1404, 0.042, 0.0002], ["O", 0.6174, 0.7929, 0.0003], ["O", 0.0174, 0.2833, 0.4474], ["Sc", 0.2441, 0.3186, 0.0852], ["Mg", 0.787, 0.087, 0.2313], ["O", 0.2425, 0.5654, 0.7808], ["Mg", 0.9167, 0.6749, 0.2471], ["Sc", 0.8328, 0.2253, 0.7998], ["O", 0.17, 0.3565, 0.2392], ["Mg", 0.1509, 0.1836, 0.5107], ["O", 0.1346, 0.7052, 0.9539], ["O", 0.6554, 0.9846, 0.3114], ["Mg", 0.2937, 0.0852, 0.7085], ["O", 0.5182, 0.1226, 0.9424], ["Mg", 0.3106, 0.0237, 0.1995], ["O", 0.3512, 0.7325, 0.1813], ["O", 0.8237, 0.4487, 0.5068], ["O", 0.9335, 0.8963, 0.6965], ["O", 0.6199, 0.5326, 0.0241], ["O", 0.0639, 0.4534, 0.6681], ["Sc", 0.9795, 0.8621, 0.5246], ["Mg", 0.7198, 0.1956, 0.5364], ["Mg", 0.319, 0.82, 0.6167], ["O", 0.1035, 0.6641, 0.2063], ["O", 0.2018, 0.1051, 0.3329], ["Mg", 0.9741, 0.6579, 0.977], ["O", 0.1083, 0.2058, 0.0513], ["Sc", 0.4238, 0.5593, 0.7464], ["O", 0.3508, 0.1998, 0.159], ["O", 0.5942, 0.5075, 0.779], ["Mg", 0.2738, 0.7282, 0.8532], ["O", 0.3165, 0.9864, 0.5761], ["O", 0.2479, 0.3476, 0.8866], ["O", 0.8678, 0.8426, 0.2325], ["Mg", 0.6901, 0.1296, 0.9836], ["O", 0.1567, 0.9445, 0.1376], ["O", 0.8455, 0.9622, 0.4707], ["O", 0.4632, 0.6008, 0.3334], ["O", 0.6308, 0.057, 0.5852], ["O", 0.7333, 0.0131, 0.8096], ["Mg", 0.611, 0.6497, 0.8966], ["Mg", 0.8373, 0.7474, 0.7215], ["O", 0.8113, 0.4055, 0.9622], ["O", 0.2746, 0.1028, 0.8891], ["Mg", 0.3945, 0.5674, 0.4946], ["Mg", 0.1968, 0.5197, 0.943], ["Mg", 0.9447, 0.2932, 0.0216], ["Sc", 0.786, 0.8085, 0.0759], ["Mg", 0.2197, 0.3923, 0.7101], ["Mg", 0.8745, 0.9964, 0.9262], ["Mg", 0.0475, 0.4841, 0.1795], ["O", 0.5656, 0.8287, 0.4546], ["O", 0.0694, 0.0289, 0.5282], ["Sc", 0.6454, 0.3982, 0.9031], ["O", 0.9667, 0.5275, 0.3339], ["Sc", 0.8624, 0.377, 0.3418], ["O", 0.3086, 0.8471, 0.9644], ["O", 0.6614, 0.24, 0.8262], ["Mg", 0.4968, 0.2194, 0.0818], ["O", 0.158, 0.191, 0.687], ["O", 0.6726, 0.7428, 0.7606], ["Mg", 0.6035, 0.7243, 0.596], ["Mg", 0.1362, 0.2154, 0.861], ["O", 0.9525, 0.0882, 0.2648], ["O", 0.8529, 0.1605, 0.9639], ["O", 0.481, 0.3508, 0.9773], ["Mg", 0.6297, 0.2655, 0.306], ["Mg", 0.0467, 0.8466, 0.829], ["O", 0.0435, 0.0207, 0.8631], ["Mg", 0.1505, 0.4051, 0.4062], ["Mg", 0.788, 0.9875, 0.6389], ["O", 0.6984, 0.4238, 0.2698], ["O", 0.5937, 0.5664, 0.5272], ["O", 0.4242, 0.1968, 0.7088], ["O", 0.4901, 0.1967, 0.3955], ["Sc", 0.0958, 0.6274, 0.6819], ["Sc", 0.4241, 0.7787, 0.3443], ["O", 0.2959, 0.494, 0.089], ["Mg", 0.9293, 0.114, 0.4356], ["O", 0.6081, 0.3134, 0.5706], ["Mg", 0.3935, 0.2507, 0.8696], ["Mg", 0.7611, 0.4908, 0.1115], ["O", 0.7633, 0.6678, 0.3401], ["Sc", 0.2233, 0.9558, 0.4303], ["Sc", 0.4365, 0.2871, 0.5575], ["Sc", 0.5732, 0.1006, 0.7519], ["O", 0.038, 0.4847, 0.9954], ["Mg", 0.8731, 0.6092, 0.4713], ["O", 0.0267, 0.682, 0.5309], ["Mg", 0.4491, 0.7823, 0.0477], ["Mg", 0.0623, 0.2128, 0.2332], ["O", 0.1797, 0.7917, 0.7207], ["Mg", 0.3272, 0.2225, 0.3294], ["O", 0.8214, 0.3909, 0.7245], ["Mg", 0.5946, 0.9964, 0.1549], ["O", 0.4264, 0.6904, 0.6397], ["O", 0.2895, 0.7759, 0.45], ["O", 0.8519, 0.637, 0.0947], ["O", 0.3889, 0.9579, 0.3389], ["Mg", 0.4523, 0.5108, 0.0267], ["Sc", 0.9407, 0.4562, 0.8359], ["O", 0.9908, 0.2928, 0.8433], ["Mg", 0.6323, 0.8789, 0.8491], ["O", 0.2405, 0.5466, 0.4039], ["O", 0.3753, 0.4391, 0.6269], ["O", 0.2751, 0.2945, 0.4741], ["O", 0.6387, 0.1748, 0.1558], ["O", 0.9351, 0.3414, 0.1857], ["Mg", 0.14, 0.6868, 0.3915], ["O", 0.4298, 0.6431, 0.9126], ["O", 0.7974, 0.7528, 0.5522], ["O", 0.0826, 0.8535, 0.3777], ["Mg", 0.3101, 0.5694, 0.2457], ["O", 0.486, 0.9492, 0.7899], ["O", 0.8695, 0.1567, 0.6335], ["Mg", 0.0145, 0.9349, 0.2455], ["Sc", 0.7432, 0.8373, 0.3886], ["Sc", 0.4003, 0.9915, 0.9354], ["O", 0.7448, 0.9844, 0.0707], ["O", 0.4435, 0.9579, 0.1048], ["Mg", 0.0251, 0.0648, 0.6916], ["Sc", 0.5307, 0.0118, 0.4347], ["O", 0.7781, 0.2102, 0.379], ["Sc", 0.6835, 0.4546, 0.6212], ["Mg", 0.6301, 0.5606, 0.358], ["O", 0.9054, 0.8268, 0.9475], ["O", 0.9549, 0.6393, 0.7932]]}, "structure_after_r2scan": {"lattice_angstrom": [[11.436, 0.174, -0.027], [0.174, 11.708, -0.026], [-0.027, -0.026, 11.297]], "sites_fractional": [["Mg", 0.9504, 0.3689, 0.5947], ["Sc", 0.1963, 0.7814, 0.0985], ["Mg", 0.1374, 0.0486, 0.9983], ["O", 0.6153, 0.7895, 0.0037], ["O", 0.008, 0.2781, 0.447], ["Sc", 0.2408, 0.32, 0.0882], ["Mg", 0.7835, 0.0837, 0.2369], ["O", 0.2436, 0.5618, 0.7748], ["Mg", 0.9152, 0.6724, 0.2438], ["Sc", 0.8381, 0.2308, 0.7983], ["O", 0.1752, 0.3524, 0.2505], ["Mg", 0.1466, 0.1854, 0.5107], ["O", 0.1387, 0.7054, 0.9486], ["O", 0.6516, 0.9826, 0.3109], ["Mg", 0.294, 0.0899, 0.7063], ["O", 0.5171, 0.1205, 0.9432], ["Mg", 0.309, 0.0306, 0.2009], ["O", 0.3478, 0.7339, 0.1788], ["O", 0.8256, 0.4562, 0.5073], ["O", 0.9327, 0.8897, 0.6981], ["O", 0.6158, 0.528, 0.0294], ["O", 0.0928, 0.4564, 0.6113], ["Sc", 0.9827, 0.8634, 0.5244], ["Mg", 0.7197, 0.1912, 0.5402], ["Mg", 0.3196, 0.8221, 0.6166], ["O", 0.0944, 0.6761, 0.1998], ["O", 0.2008, 0.1125, 0.3378], ["Mg", 0.9821, 0.6616, 0.9859], ["O", 0.1093, 0.2092, 0.0514], ["Sc", 0.4288, 0.5594, 0.7446], ["O", 0.3486, 0.2, 0.158], ["O", 0.5973, 0.5026, 0.7834], ["Mg", 0.2764, 0.7248, 0.8466], ["O", 0.3166, 0.9857, 0.5777], ["O", 0.25, 0.3507, 0.8816], ["O", 0.8665, 0.8398, 0.2336], ["Mg", 0.6935, 0.1265, 0.9813], ["O", 0.1567, 0.9489, 0.1355], ["O", 0.8445, 0.9601, 0.47], ["O", 0.4665, 0.6061, 0.3309], ["O", 0.628, 0.0591, 0.5839], ["O", 0.7274, 0.0019, 0.8103], ["Mg", 0.6126, 0.6446, 0.9026], ["Mg", 0.8394, 0.7436, 0.7234], ["O", 0.8067, 0.3964, 0.9741], ["O", 0.2735, 0.1069, 0.8892], ["Mg", 0.3985, 0.5751, 0.4929], ["Mg", 0.1978, 0.5204, 0.9403], ["Mg", 0.9429, 0.2788, 0.029], ["Sc", 0.7852, 0.8084, 0.075], ["Mg", 0.2325, 0.3962, 0.6943], ["Mg", 0.8745, 0.9891, 0.9198], ["Mg", 0.0487, 0.4769, 0.1849], ["O", 0.5635, 0.832, 0.4564], ["O", 0.0683, 0.0281, 0.5282], ["Sc", 0.6401, 0.3921, 0.9098], ["O", 0.9644, 0.5254, 0.3309], ["Sc", 0.8634, 0.3728, 0.3461], ["O", 0.3086, 0.848, 0.9551], ["O", 0.6646, 0.2364, 0.8273], ["Mg", 0.4961, 0.2182, 0.0843], ["O", 0.1506, 0.1865, 0.6875], ["O", 0.6749, 0.7342, 0.7662], ["Mg", 0.6062, 0.7256, 0.5975], ["Mg", 0.1394, 0.2266, 0.8582], ["O", 0.9519, 0.0866, 0.2629], ["O", 0.8576, 0.1533, 0.9577], ["O", 0.4796, 0.3488, 0.9797], ["Mg", 0.6291, 0.2675, 0.3096], ["Mg", 0.0521, 0.843, 0.8287], ["O", 0.0436, 0.0122, 0.8626], ["Mg", 0.1479, 0.4198, 0.4297], ["Mg", 0.787, 0.9833, 0.6404], ["O", 0.6979, 0.422, 0.274], ["O", 0.5944, 0.5705, 0.5303], ["O", 0.4244, 0.1979, 0.7066], ["O", 0.4844, 0.1998, 0.3927], ["Sc", 0.0975, 0.6232, 0.6723], ["Sc", 0.4261, 0.783, 0.3424], ["O", 0.2939, 0.4918, 0.0925], ["Mg", 0.9273, 0.1106, 0.4376], ["O", 0.6137, 0.3172, 0.5627], ["Mg", 0.3932, 0.2483, 0.8708], ["Mg", 0.7579, 0.4932, 0.1186], ["O", 0.7598, 0.6691, 0.3359], ["Sc", 0.2215, 0.9595, 0.4298], ["Sc", 0.4415, 0.2881, 0.5549], ["Sc", 0.5735, 0.0959, 0.7549], ["O", 0.041, 0.4905, 0.0024], ["Mg", 0.8721, 0.6116, 0.4689], ["O", 0.0241, 0.6869, 0.5227], ["Mg", 0.4464, 0.7818, 0.0454], ["Mg", 0.0632, 0.2117, 0.2462], ["O", 0.1765, 0.7846, 0.7115], ["Mg", 0.3153, 0.236, 0.3303], ["O", 0.827, 0.3936, 0.7257], ["Mg", 0.5931, 0.9965, 0.1508], ["O", 0.4273, 0.6942, 0.6463], ["O", 0.2928, 0.7775, 0.4486], ["O", 0.8462, 0.6356, 0.088], ["O", 0.3859, 0.9579, 0.3385], ["Mg", 0.449, 0.509, 0.0284], ["Sc", 0.9253, 0.4605, 0.8614], ["O", 0.9919, 0.3046, 0.8483], ["Mg", 0.6293, 0.8719, 0.8491], ["O", 0.2427, 0.5529, 0.4007], ["O", 0.388, 0.4439, 0.6199], ["O", 0.2707, 0.2967, 0.488], ["O", 0.6403, 0.1738, 0.1569], ["O", 0.9399, 0.3377, 0.1903], ["Mg", 0.1428, 0.6947, 0.3864], ["O", 0.4285, 0.6393, 0.914], ["O", 0.7918, 0.7537, 0.5528], ["O", 0.0865, 0.859, 0.3756], ["Mg", 0.3146, 0.5746, 0.2451], ["O", 0.4855, 0.9495, 0.7884], ["O", 0.8659, 0.1459, 0.6406], ["Mg", 0.0105, 0.9331, 0.2413], ["Sc", 0.7413, 0.8365, 0.3895], ["Sc", 0.3976, 0.9913, 0.9347], ["O", 0.7447, 0.982, 0.0677], ["O", 0.4411, 0.9561, 0.1048], ["Mg", 0.0266, 0.0614, 0.6935], ["Sc", 0.5264, 0.0125, 0.4347], ["O", 0.7768, 0.2068, 0.3809], ["Sc", 0.6845, 0.4551, 0.6211], ["Mg", 0.6324, 0.5618, 0.3592], ["O", 0.9084, 0.822, 0.9475], ["O", 0.9572, 0.6253, 0.7878]]}, "run_times": ["r²SCAN and HSE06 on the channel's crystal in our DFT code (8 atoms): 8 s on 16 vCPUs (Intel Xeon).", "melt, quench and vibrations of the glass with PET-MAD, 6 runs (129 atoms): 1,053 to 1,224 s each on 4 vCPUs (Intel Xeon).", "r²SCAN relaxation of the glass in our DFT code, 6 runs (129 atoms): 95 to 346 s each on 16 vCPUs (AMD EPYC, Intel Xeon).", "levels of the glass in our DFT code, once with HSE06 and twice with dielectric-dependent PBE0, 6 runs (129 atoms): 349 to 527 s each on 16 vCPUs (AMD EPYC).", "melt and quench of the insulator on the channel with PET-MAD, 10 runs (294 atoms): 718 to 2,300 s each on 16 vCPUs (AMD EPYC, Intel Xeon).", "r²SCAN relaxation of the stack in our DFT code, 10 runs (390 atoms): 164 to 379 s each on 16 vCPUs (AMD EPYC, Intel Xeon)."]}